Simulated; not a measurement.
{"formula": "LaCoRuO6", "space_group": "P312", "property": "lattice thermal conductivity", "of": {"temperature_K": 300}, "method": {"name": "harmonic phonons by finite displacements in r²SCAN+U", "program": "Our DFT code for the forces and phonopy 4.13 for the interpolation, with our own scripts for the force constants and sums", "known_error": "In our tests of r²SCAN, 11 of 136 crystals with a measured structure had an imaginary mode, and in 7 crystals whose lowest mode was at 20i to 73i cm⁻¹, VASP's lay within 9 cm⁻¹ of it."}, "notes": ["The electrons are smeared by 0.15 eV, which weakens any anomaly that comes from the Fermi surface.", "r²SCAN can invent an imaginary mode in a magnetic metal: in our test it gave a stable ferromagnet (hcp Co) a large one, in two programs.", "The k-points can move a metal's low modes far: in our tests a denser mesh raised one by half in one metal, and made a large imaginary one real in another.", "The spectrum is that of this magnetic state, and weak moments that the real metal lacks could hide an instability.", "The remaining notes are on the crystal's structure and ground state.", "r²SCAN+U can choose the wrong magnetic order, or give one to a crystal that really has none."], "caution": "The crystal's structure or ground state is in some doubt; see the notes after the results.", "structure": {"cell": {"a": 5.029, "c": 5.155}, "sites": [["La", "1a", 0, 0, 0], ["Co", "1d", "1/3", "2/3", 0.5], ["Ru", "1f", "2/3", "1/3", 0.5], ["O", "6l", 0.0047, 0.3802, 0.7054]], "relaxed_in": "r²SCAN+U (U = 2.3 eV on Co)", "starting_structure": "a calculated one from the Alexandria database"}, "values": {"conductivity_W_per_m_K": null}, "ground_state": {"method": "r²SCAN+U", "program": "our DFT code", "energy_above_hull_meV_per_atom": 39, "magnetic_order": "ferromagnetic"}, "notes_on_the_results": {"notes": ["No conductivity was calculated, since the Boltzmann equation needs every phonon to be real.", "There are imaginary modes at 1 of the 4 wavevectors that were calculated. The lowest calculated mode is 25i cm⁻¹ at L. It has 54% of its kinetic energy on La, 19% on O and 19% on Ru, and moves the atoms mostly perpendicular to c. La moves furthest. So the crystal, as calculated, would probably distort at 0 K, unless zero-point motion prevents it. Heat can make such a structure stable, which harmonic phonons can't show.", "The remaining notes are on the crystal's structure and ground state.", "The Ru ions lie on a symmetry axis and, by a rough count from the net moment, may have their d level partly filled. Uniform strains that split it led to no clearly lower state, but no run started from a Jahn–Teller distortion that alternates from ion to ion. So r²SCAN+U could have missed a gap that needs such a distortion, or an order of the orbitals or charges.", "The crystal comes out as a metal with its U, which suits insulators: a U favours moments, and an order of charges or orbitals that would open a gap can be missed.", "The ground state leaves out spin–orbit coupling, which is strong on Ru, and can change or remove the moments, and with them the order and any gap."]}, "run_times": {"this_property": ["Our DFT code, r²SCAN+U single point (9 atoms, 648 k-points, spin-polarised): 46 s on 4 vCPUs (AMD EPYC).", "Our DFT code, r²SCAN+U single point, 76 runs (spin-polarised): from 28 s (9 atoms, 1,536 k-points) to 5.1 min (18 atoms, 768 k-points) on 16 vCPUs (AMD EPYC), summing to 3.0 h.", "phonopy, phonon spectrum and thermal properties from given force constants (9 atoms): 2 s on 4 vCPUs (AMD EPYC).", "phonopy, phonon density of states from given force constants (9 atoms): 2 s on 4 vCPUs (AMD EPYC).", "Together these used 47 vCPU-hours."]}}